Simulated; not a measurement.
{"formula": "Cs2PtPa3O12", "space_group": "R-3m", "property": "band gap", "method": {"name": "HSE06, without phonons or spin–orbit coupling", "program": "dft", "known_error": "In our one test on a magnet of a 4d or 5d metal HSE06's gap was about 2 eV wider than the measured one, and in 44 magnetic insulators of 3d metals it missed by 0.7 eV on average."}, "notes": ["Whether the gap is direct is judged in the zone of the magnetic cell, which is twice as large as the crystal's primitive cell and folds its bands.", "Spin–orbit coupling, which is left out, may narrow this gap, as it does those of UO₃'s forms by 0.4 to 1.0 eV (Wei et al., 2025).", "Without it, HSE06's gaps for four of those are 0.3 to 1.3 eV wider than the measured ones.", "HSE06 with spin–orbit coupling isn't set up here for magnets.", "The remaining notes are on the crystal's structure and ground state.", "Few compounds of Pa have been made, so a missing competing phase is likelier than usual.", "The ground state's band edges weren't searched for again with spin–orbit coupling, so its gap with that may be too wide. The ground state's two gaps alone don't show whether spin–orbit coupling has inverted the bands.", "The magnetic orders were compared without spin–orbit coupling, which is strong on Pt, and can change which is lowest.", "r²SCAN can choose the wrong magnetic order, or give one to a crystal that really has none."], "caution": "Some of these results are doubtful; see the notes after them.", "structure": {"cell": {"a": 7.972, "c": 18.981}, "sites": [["Cs", "6c", 0, 0, 0.3763], ["Pt", "3a", 0, 0, 0], ["Pa", "9d", 0.5, 0, 0.5], ["O", "18h", 0.1141, 0.8859, 0.9434], ["O", "18h", 0.1274, 0.8726, 0.1936]], "relaxed_in": "r²SCAN", "starting_structure": "a calculated one from the Alexandria database"}, "values": {"band_gap_eV": 0.75, "gap_type": "indirect", "least_direct_gap_eV": 0.87, "band_gap_with_spin_orbit_eV": null, "sizes_of_the_largest_moments_within_atomic_spheres_μB": {"Pt": 0.89, "O": 0.24}}, "ground_state": {"method": "r²SCAN", "program": "dft", "energy_above_hull_meV_per_atom": 111, "band_gap_eV": 0.13, "band_gap_with_spin_orbit_eV": 0.07, "magnetic_order": "antiferromagnetic"}, "notes_on_the_results": {"notes": ["HSE06 can hold up moments and open a false gap in a compound of a 4d or 5d metal that is really a metal, as many ruthenates and molybdates are."]}, "run_times": {"this_property": ["HSE06 single point with band energies, 3 runs (36 atoms, 15 k-points, spin-polarised): from 9.6 min to 16 min (both of those: bands at 7 k-points) on 32 vCPUs, summing to 39 min.", "PBEsol+U single point, 6 runs (36 atoms, 4 k-points, spin-polarised): 52 to 81 s each on 4 vCPUs (Intel Xeon), summing to 6.5 min.", "PBEsol+U search for the lowest filling of the orbitals (36 atoms, 4 k-points, spin-polarised, light settings): 90 s on 4 vCPUs (Intel Xeon).", "Together these used 21 vCPU-hours."]}}